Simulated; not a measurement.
{"material": "amorphous Si₁O₁.₄₅N₀.₃₆ on InGaSb₂", "family": "amorphous insulators on silicon, germanium and other cubic channels", "design": {"channel": "InGaSb2", "host": "Si", "guest": "Si", "share": 0.1, "nitrogen": 0.2}, "what": "one periodic stack of amorphous Si₁O₁.₄₅N₀.₃₆ and InGaSb₂(001), with two interfaces", "formula": "Ga24In24N28O108Sb40Si69", "method": "A stack is periodic, with two abrupt interfaces on InGaSb₂(001), and has no native oxide, interlayer, hydrogen or fixed charge. Both of the channel's faces end in Ga and In. The insulator has just enough extra anions to take the electrons of the faces' cut bonds. The channel is an unstrained, ordered cell of eight atoms, and not a random alloy. The insulator was melted and quenched between the faces by the learned potential PET-MAD, with every mass set to 25 u, under restraints that keep the channel whole, its back bonds free of anions, the anions apart and the film unpolarised. Then r²SCAN relaxed it for up to about eight steps at one k-point, with the channel's inner planes held, and lined up the two sides by the potentials at their atoms. The insulator's edges are medians over 6 cells of the glass alone, which PET-MAD quenched and r²SCAN relaxed. They are from PBE0 with 1/ε∞ of exact exchange, in one snapshot of PET-MAD's zero-point and 300 K vibrations. The channel's edges are HSE06's at r²SCAN's lattice, with the valence edge raised as spin–orbit coupling raises r²SCAN's. The code is our DFT code, but for the channel's lattice and spin–orbit shift and the glass's ε∞, which are VASP's.", "check_against_measurements": {"summary": "This method failed its check, against internal photoemission from one group on 12 channels and photoemission from seven groups on silicon. Between channels, a change in the insulator's conduction edge over the channel's valence edge was 0.68 eV off (root mean square), where 0.5 was allowed and predicting no change gives 0.70. A change of insulator was 0.69 eV off for electrons, against 0.64, and 0.87 for holes, against 0.92. Without silica, both were about twice as far off as predicting no change. Against internal photoemission, the conduction edges of insulators other than silica lay 0.5 eV too low on silicon, on average, and 0.5 eV too high on germanium. Barriers for holes were 0.7 eV too high on average, and Al₂O₃'s and HfO₂'s on silicon 0.9 to 2.3 eV too high. Nine of the alloy channels weren't compared, SiGe among them. The channel's gap, which the barrier for electrons subtracts, is unchecked, as are the density, the permittivity and the bonds.", "properties": {}}, "caveats": ["The potential feels no long-range field, and it sets where the ions near the interface end up, and so the interface's dipole. Melting eight pairs again in r²SCAN moved their mean barriers by up to 0.7 eV, and the standard errors leave that out.", "A stack has a gap if r²SCAN gives it over 0.3 eV at its one k-point. The others are averaged in, and the mean is unsound if they are the majority.", "By our own rule, a cell is partly crystallised if its cations' strongest Bragg peak is over half a perfect crystal's. Glassy ones have 0.15 to 0.4 of it, and some lie between.", "The hybrid's gaps of these glasses can miss those of real films by about 2 eV either way. Silica's is 9.9 eV against a measured 8.9 (Afanas'ev and Stesmans, 2000)."], "caution": "Some of these results are doubtful; see the notes after them.", "this_stack": {"electron_barrier_ev": 3.16, "hole_barrier_ev": 4.119, "r2scan_gap_at_one_k_point_ev": 1.043}, "mean_of_all_stacks": {"electron_barrier_ev": 3.943, "hole_barrier_ev": 3.332, "percent_with_a_gap": 50.0}, "partly_crystallised": false, "strongest_bragg_peak_of_the_cations": 0.174, "mean_atom_of_the_channel_faces": {"bonds_to_insulator_anions": 1.938, "bonds_to_insulator_cations": 0.125, "bonds_along_the_face": 0.0, "share_with_under_four_bonds": 0.25}, "largest_force_left_ev_angstrom": 0.201, "quench_ps": 13.8, "structure_from_learned_potential": {"lattice_angstrom": [[12.697, 0.0, 0.0], [0.0, 12.697, 0.0], [0.0, 0.0, 34.329]], "sites_fractional": [["Ga", 0.0254, 0.9881, 0.4827], ["In", 0.2647, 0.2591, 0.4558], ["Ga", 0.0138, 0.5112, 0.4547], ["In", 0.2451, 0.79, 0.4577], ["Ga", 0.4436, 0.9673, 0.4548], ["In", 0.7722, 0.2426, 0.4554], ["Ga", 0.5276, 0.5549, 0.4498], ["In", 0.7427, 0.7457, 0.4635], ["Sb", 0.1081, 0.3635, 0.4134], ["Sb", 0.3896, 0.1274, 0.4114], ["Sb", 0.0984, 0.8878, 0.4107], ["Sb", 0.3709, 0.6409, 0.4139], ["Sb", 0.6195, 0.3757, 0.4171], ["Sb", 0.9019, 0.1015, 0.4187], ["Sb", 0.6065, 0.8742, 0.4184], ["Sb", 0.8885, 0.6381, 0.4146], ["Ga", 0.9913, 0.2391, 0.369], ["In", 0.2476, 0.9987, 0.3689], ["Ga", 0.002, 0.7519, 0.367], ["In", 0.2463, 0.4947, 0.371], ["Ga", 0.5082, 0.257, 0.3684], ["In", 0.7483, 0.0006, 0.372], ["Ga", 0.4985, 0.7521, 0.3686], ["In", 0.7554, 0.5033, 0.3711], ["Sb", 0.1164, 0.125, 0.3236], ["Sb", 0.3836, 0.375, 0.3236], ["Sb", 0.1164, 0.625, 0.3236], ["Sb", 0.3836, 0.875, 0.3236], ["Sb", 0.6164, 0.125, 0.3236], ["Sb", 0.8836, 0.375, 0.3236], ["Sb", 0.6164, 0.625, 0.3236], ["Sb", 0.8836, 0.875, 0.3236], ["Ga", 0.0, 0.0, 0.2774], ["In", 0.25, 0.25, 0.2774], ["Ga", 0.0, 0.5, 0.2774], ["In", 0.25, 0.75, 0.2774], ["Ga", 0.5, 0.0, 0.2774], ["In", 0.75, 0.25, 0.2774], ["Ga", 0.5, 0.5, 0.2774], ["In", 0.75, 0.75, 0.2774], ["Sb", 0.1164, 0.375, 0.2312], ["Sb", 0.3836, 0.125, 0.2312], ["Sb", 0.1164, 0.875, 0.2312], ["Sb", 0.3836, 0.625, 0.2312], ["Sb", 0.6164, 0.375, 0.2312], ["Sb", 0.8836, 0.125, 0.2312], ["Sb", 0.6164, 0.875, 0.2312], ["Sb", 0.8836, 0.625, 0.2312], ["Ga", 0.0, 0.25, 0.1849], ["In", 0.25, 0.0, 0.1849], ["Ga", 0.0, 0.75, 0.1849], ["In", 0.25, 0.5, 0.1849], ["Ga", 0.5, 0.25, 0.1849], ["In", 0.75, 0.0, 0.1849], ["Ga", 0.5, 0.75, 0.1849], ["In", 0.75, 0.5, 0.1849], ["Sb", 0.1164, 0.125, 0.1387], ["Sb", 0.3836, 0.375, 0.1387], ["Sb", 0.1164, 0.625, 0.1387], ["Sb", 0.3836, 0.875, 0.1387], ["Sb", 0.6164, 0.125, 0.1387], ["Sb", 0.8836, 0.375, 0.1387], ["Sb", 0.6164, 0.625, 0.1387], ["Sb", 0.8836, 0.875, 0.1387], ["Ga", 0.0056, 0.9972, 0.0923], ["In", 0.2482, 0.255, 0.091], ["Ga", 0.0082, 0.4893, 0.0921], ["In", 0.255, 0.747, 0.0912], ["Ga", 0.5051, 0.9968, 0.0934], ["In", 0.7531, 0.2506, 0.0908], ["Ga", 0.4963, 0.5065, 0.0925], ["In", 0.7546, 0.7421, 0.0929], ["Sb", 0.1068, 0.3611, 0.042], ["Sb", 0.4043, 0.138, 0.0489], ["Sb", 0.1146, 0.8676, 0.0457], ["Sb", 0.3992, 0.64, 0.0432], ["Sb", 0.6364, 0.4051, 0.0492], ["Sb", 0.8908, 0.117, 0.0449], ["Sb", 0.6229, 0.8721, 0.0492], ["Sb", 0.8942, 0.6194, 0.0495], ["Ga", 0.0104, 0.2017, 0.9891], ["In", 0.2547, 0.0074, 0.0118], ["Ga", 0.9784, 0.752, 0.9988], ["In", 0.2406, 0.5157, 0.0122], ["Ga", 0.5641, 0.2444, 0.0127], ["In", 0.7927, 0.9508, 0.0055], ["Ga", 0.5033, 0.7921, 0.9932], ["In", 0.7739, 0.5173, 0.9927], ["O", 0.61, 0.7208, 0.7586], ["Si", 0.2153, 0.1372, 0.9372], ["O", 0.0427, 0.4856, 0.9504], ["O", 0.9732, 0.8264, 0.7315], ["O", 0.4307, 0.4962, 0.5763], ["Si", 0.0377, 0.8245, 0.6904], ["Si", 0.5771, 0.4543, 0.914], ["O", 0.1658, 0.4081, 0.6144], ["Si", 0.4786, 0.8128, 0.5809], ["O", 0.5047, 0.416, 0.772], ["O", 0.5027, 0.073, 0.958], ["Si", 0.0947, 0.4703, 0.7974], ["N", 0.755, 0.7163, 0.9048], ["O", 0.7268, 0.0009, 0.5397], ["Si", 0.2835, 0.6158, 0.6438], ["Si", 0.1169, 0.8174, 0.5361], ["O", 0.7801, 0.2499, 0.911], ["Si", 0.3533, 0.9975, 0.6644], ["O", 0.5697, 0.5485, 0.716], ["Si", 0.9084, 0.2446, 0.9048], ["O", 0.6586, 0.4004, 0.9439], ["O", 0.4242, 0.8705, 0.815], ["Si", 0.0922, 0.6051, 0.9491], ["N", 0.0913, 0.0915, 0.6836], ["Si", 0.8639, 0.8583, 0.6303], ["Si", 0.6738, 0.5967, 0.601], ["O", 0.2987, 0.0983, 0.6862], ["O", 0.5692, 0.882, 0.5593], ["Si", 0.1358, 0.3121, 0.6429], ["O", 0.183, 0.413, 0.8249], ["O", 0.9669, 0.1791, 0.9384], ["Si", 0.6296, 0.0891, 0.9492], ["Si", 0.5409, 0.9052, 0.8292], ["O", 0.6188, 0.0614, 0.6011], ["N", 0.9669, 0.9091, 0.659], ["O", 0.9076, 0.9448, 0.7943], ["Si", 0.2233, 0.0911, 0.8507], ["O", 0.146, 0.4564, 0.7537], ["Si", 0.3252, 0.9424, 0.8011], ["Si", 0.6484, 0.679, 0.9373], ["Si", 0.4315, 0.1275, 0.8168], ["N", 0.1537, 0.1135, 0.8933], ["N", 0.3262, 0.9246, 0.4816], ["O", 0.9248, 0.5613, 0.691], ["Si", 0.4264, 0.5796, 0.5413], ["O", 0.8798, 0.6345, 0.5577], ["O", 0.1941, 0.2062, 0.6268], ["O", 0.4688, 0.0211, 0.6481], ["O", 0.6839, 0.6498, 0.9806], ["O", 0.645, 0.358, 0.694], ["N", 0.8684, 0.8688, 0.5794], ["O", 0.4487, 0.1729, 0.5938], ["O", 0.255, 0.3874, 0.8949], ["N", 0.9546, 0.2255, 0.7111], ["Si", 0.6208, 0.1357, 0.8594], ["N", 0.5508, 0.7709, 0.9421], ["O", 0.4534, 0.3751, 0.6998], ["O", 0.5296, 0.0767, 0.5323], ["O", 0.0555, 0.7068, 0.6738], ["Si", 0.115, 0.5164, 0.5978], ["Si", 0.6117, 0.0047, 0.5581], ["O", 0.2579, 0.971, 0.8395], ["Si", 0.415, 0.9836, 0.9482], ["O", 0.0094, 0.2945, 0.6372], ["O", 0.1903, 0.6143, 0.9192], ["O", 0.4001, 0.9017, 0.9844], ["Si", 0.474, 0.4897, 0.62], ["Si", 0.4759, 0.8047, 0.902], ["Si", 0.9645, 0.0338, 0.6779], ["O", 0.6375, 0.094, 0.9015], ["Si", 0.9652, 0.6326, 0.654], ["Si", 0.9213, 0.7431, 0.5788], ["Si", 0.2619, 0.8512, 0.7241], ["O", 0.8952, 0.8528, 0.9804], ["Si", 0.8392, 0.2124, 0.8241], ["O", 0.8814, 0.5439, 0.7748], ["O", 0.826, 0.2696, 0.5099], ["O", 0.7554, 0.2012, 0.7264], ["N", 0.8956, 0.0235, 0.7224], ["Si", 0.3306, 0.3593, 0.9324], ["Si", 0.7603, 0.3171, 0.7053], ["O", 0.6906, 0.7203, 0.6069], ["O", 0.5845, 0.5779, 0.9171], ["O", 0.1549, 0.8676, 0.6996], ["N", 0.3619, 0.8839, 0.6908], ["Si", 0.0867, 0.2054, 0.7126], ["O", 0.2794, 0.7343, 0.743], ["O", 0.5736, 0.5657, 0.6275], ["Si", 0.885, 0.5287, 0.586], ["O", 0.8157, 0.8829, 0.8609], ["N", 0.5027, 0.4962, 0.5076], ["O", 0.4673, 0.2246, 0.7899], ["O", 0.2953, 0.036, 0.9474], ["Si", 0.4923, 0.3464, 0.8676], ["Si", 0.0465, 0.683, 0.8443], ["O", 0.9178, 0.0079, 0.5161], ["O", 0.4562, 0.6987, 0.5565], ["O", 0.3111, 0.3369, 0.7602], ["N", 0.2567, 0.0004, 0.6273], ["N", 0.4192, 0.2633, 0.5211], ["O", 0.9555, 0.6394, 0.8743], ["O", 0.3584, 0.3959, 0.4642], ["O", 0.0706, 0.5881, 0.8124], ["Si", 0.7217, 0.7933, 0.8651], ["Si", 0.8443, 0.3927, 0.517], ["N", 0.9301, 0.1854, 0.8605], ["N", 0.1873, 0.9248, 0.5488], ["O", 0.1449, 0.1357, 0.9771], ["N", 0.8959, 0.7253, 0.6285], ["O", 0.8131, 0.3049, 0.6619], ["O", 0.2406, 0.6063, 0.6878], ["O", 0.3736, 0.8815, 0.5807], ["O", 0.9908, 0.789, 0.8278], ["Si", 0.6482, 0.7933, 0.6423], ["O", 0.9947, 0.3914, 0.7962], ["Si", 0.1863, 0.5913, 0.5178], ["O", 0.3744, 0.5386, 0.741], ["O", 0.5283, 0.2266, 0.8582], ["Si", 0.9243, 0.4379, 0.9398], ["O", 0.8093, 0.8267, 0.5075], ["O", 0.253, 0.9151, 0.7644], ["Si", 0.2634, 0.6695, 0.8838], ["Si", 0.2822, 0.9708, 0.5799], ["O", 0.7777, 0.8429, 0.7506], ["Si", 0.9271, 0.8965, 0.8375], ["N", 0.8235, 0.4039, 0.7348], ["O", 0.7559, 0.6174, 0.7213], ["Si", 0.4793, 0.4709, 0.7303], ["Si", 0.1946, 0.3434, 0.7398], ["O", 0.5957, 0.4205, 0.8672], ["Si", 0.4309, 0.3772, 0.5012], ["Si", 0.2005, 0.1011, 0.6537], ["O", 0.2991, 0.2346, 0.9374], ["Si", 0.8325, 0.9271, 0.5348], ["O", 0.3123, 0.5653, 0.5212], ["O", 0.1961, 0.6063, 0.6111], ["Si", 0.637, 0.6558, 0.7196], ["O", 0.9011, 0.1136, 0.6481], ["O", 0.1203, 0.5261, 0.5505], ["N", 0.6587, 0.2064, 0.9727], ["O", 0.1967, 0.7213, 0.5204], ["O", 0.8122, 0.3359, 0.8128], ["N", 0.6401, 0.621, 0.4762], ["N", 0.5861, 0.8332, 0.867], ["O", 0.9217, 0.4419, 0.4853], ["O", 0.7014, 0.9927, 0.9596], ["O", 0.7225, 0.16, 0.834], ["Si", 0.8786, 0.6515, 0.9128], ["Si", 0.4272, 0.1508, 0.5472], ["Si", 0.2738, 0.4442, 0.8546], ["O", 0.7309, 0.7422, 0.8204], ["O", 0.1615, 0.7197, 0.8595], ["O", 0.0582, 0.8486, 0.4962], ["O", 0.4412, 0.9319, 0.907], ["O", 0.1371, 0.2332, 0.7552], ["Si", 0.7414, 0.3018, 0.9527], ["N", 0.8517, 0.3597, 0.9731], ["O", 0.3162, 0.4285, 0.9697], ["Si", 0.6402, 0.5352, 0.513], ["O", 0.9884, 0.69, 0.9434], ["O", 0.4329, 0.6915, 0.6964], ["Si", 0.5414, 0.3219, 0.6708], ["Si", 0.2458, 0.0018, 0.5111], ["O", 0.7425, 0.8813, 0.6461], ["N", 0.4567, 0.3795, 0.9132], ["Si", 0.8489, 0.5365, 0.7279], ["O", 0.996, 0.9805, 0.8624], ["N", 0.3172, 0.0709, 0.546], ["O", 0.0459, 0.7565, 0.5679], ["O", 0.9513, 0.3643, 0.9018], ["O", 0.516, 0.3736, 0.6288], ["Si", 0.3307, 0.6398, 0.7189], ["O", 0.7764, 0.5275, 0.6117], ["Si", 0.8691, 0.1488, 0.7384], ["O", 0.3915, 0.3764, 0.8347], ["N", 0.9931, 0.543, 0.6163], ["Si", 0.8881, 0.9088, 0.7499], ["O", 0.3342, 0.1578, 0.846], ["O", 0.3743, 0.5257, 0.645], ["O", 0.1527, 0.064, 0.4872], ["Si", 0.5248, 0.1173, 0.6256], ["O", 0.2998, 0.565, 0.8562], ["Si", 0.0377, 0.1013, 0.862], ["O", 0.3294, 0.7319, 0.6349], ["O", 0.5344, 0.0498, 0.8356], ["O", 0.1186, 0.117, 0.8245], ["N", 0.1607, 0.3123, 0.6921], ["O", 0.8889, 0.4232, 0.5603], ["Si", 0.919, 0.2362, 0.6617], ["Si", 0.8743, 0.4137, 0.7823], ["N", 0.5169, 0.8089, 0.6302], ["Si", 0.6904, 0.8, 0.781], ["N", 0.3692, 0.7374, 0.8922], ["O", 0.1355, 0.5672, 0.4763], ["Si", 0.4187, 0.7834, 0.6635], ["O", 0.6364, 0.7356, 0.6836], ["O", 0.8842, 0.1589, 0.7848], ["O", 0.1323, 0.6361, 0.992], ["O", 0.6414, 0.5822, 0.5563], ["O", 0.7247, 0.4421, 0.5116], ["Si", 0.4136, 0.3381, 0.7865], ["O", 0.3848, 0.0476, 0.7853], ["O", 0.6233, 0.9046, 0.7936], ["N", 0.8421, 0.5391, 0.9332], ["O", 0.5528, 0.1987, 0.6605]]}, "structure_after_r2scan": {"lattice_angstrom": [[12.697, 0.0, 0.0], [0.0, 12.697, 0.0], [0.0, 0.0, 34.329]], "sites_fractional": [["Ga", 0.0203, 0.9778, 0.4835], ["In", 0.2574, 0.2604, 0.4527], ["Ga", 0.0093, 0.5161, 0.4551], ["In", 0.2509, 0.7824, 0.4589], ["Ga", 0.4429, 0.964, 0.4567], ["In", 0.7691, 0.2472, 0.454], ["Ga", 0.5299, 0.5486, 0.452], ["In", 0.7411, 0.7391, 0.4657], ["Sb", 0.0981, 0.364, 0.4136], ["Sb", 0.3888, 0.126, 0.413], ["Sb", 0.1007, 0.8805, 0.4132], ["Sb", 0.3748, 0.6367, 0.4154], ["Sb", 0.6169, 0.3755, 0.417], ["Sb", 0.8975, 0.1014, 0.42], ["Sb", 0.6055, 0.8701, 0.4203], ["Sb", 0.8875, 0.6428, 0.4144], ["Ga", 0.986, 0.2351, 0.3685], ["In", 0.246, 0.9971, 0.3698], ["Ga", 0.0023, 0.7527, 0.3664], ["In", 0.2445, 0.4937, 0.3718], ["Ga", 0.5061, 0.2548, 0.3683], ["In", 0.7462, 0.9985, 0.3727], ["Ga", 0.4985, 0.7512, 0.3689], ["In", 0.7561, 0.5043, 0.3714], ["Sb", 0.1164, 0.125, 0.3236], ["Sb", 0.3836, 0.375, 0.3236], ["Sb", 0.1164, 0.625, 0.3236], ["Sb", 0.3836, 0.875, 0.3236], ["Sb", 0.6164, 0.125, 0.3236], ["Sb", 0.8836, 0.375, 0.3236], ["Sb", 0.6164, 0.625, 0.3236], ["Sb", 0.8836, 0.875, 0.3236], ["Ga", 0.0, 0.0, 0.2774], ["In", 0.25, 0.25, 0.2774], ["Ga", 0.0, 0.5, 0.2774], ["In", 0.25, 0.75, 0.2774], ["Ga", 0.5, 0.0, 0.2774], ["In", 0.75, 0.25, 0.2774], ["Ga", 0.5, 0.5, 0.2774], ["In", 0.75, 0.75, 0.2774], ["Sb", 0.1164, 0.375, 0.2312], ["Sb", 0.3836, 0.125, 0.2312], ["Sb", 0.1164, 0.875, 0.2312], ["Sb", 0.3836, 0.625, 0.2312], ["Sb", 0.6164, 0.375, 0.2312], ["Sb", 0.8836, 0.125, 0.2312], ["Sb", 0.6164, 0.875, 0.2312], ["Sb", 0.8836, 0.625, 0.2312], ["Ga", 0.0, 0.25, 0.1849], ["In", 0.25, 0.0, 0.1849], ["Ga", 0.0, 0.75, 0.1849], ["In", 0.25, 0.5, 0.1849], ["Ga", 0.5, 0.25, 0.1849], ["In", 0.75, 0.0, 0.1849], ["Ga", 0.5, 0.75, 0.1849], ["In", 0.75, 0.5, 0.1849], ["Sb", 0.1164, 0.125, 0.1387], ["Sb", 0.3836, 0.375, 0.1387], ["Sb", 0.1164, 0.625, 0.1387], ["Sb", 0.3836, 0.875, 0.1387], ["Sb", 0.6164, 0.125, 0.1387], ["Sb", 0.8836, 0.375, 0.1387], ["Sb", 0.6164, 0.625, 0.1387], ["Sb", 0.8836, 0.875, 0.1387], ["Ga", 0.0025, 0.9994, 0.0927], ["In", 0.2465, 0.2558, 0.0914], ["Ga", 0.0059, 0.4906, 0.0924], ["In", 0.254, 0.7476, 0.0914], ["Ga", 0.5037, 0.9982, 0.0935], ["In", 0.7526, 0.2511, 0.091], ["Ga", 0.4944, 0.508, 0.0932], ["In", 0.7509, 0.7452, 0.0927], ["Sb", 0.1027, 0.36, 0.0419], ["Sb", 0.3981, 0.1356, 0.0486], ["Sb", 0.1102, 0.8675, 0.0464], ["Sb", 0.3949, 0.6377, 0.0428], ["Sb", 0.6306, 0.4033, 0.0497], ["Sb", 0.8859, 0.116, 0.0447], ["Sb", 0.6167, 0.8721, 0.0482], ["Sb", 0.8898, 0.6188, 0.05], ["Ga", 0.0099, 0.2016, 0.9909], ["In", 0.2505, 0.0044, 0.0127], ["Ga", 0.9758, 0.7524, 0.0008], ["In", 0.2348, 0.5151, 0.0125], ["Ga", 0.5542, 0.2434, 0.0134], ["In", 0.7862, 0.9509, 0.005], ["Ga", 0.4932, 0.7863, 0.9943], ["In", 0.7651, 0.5163, 0.995], ["O", 0.614, 0.7038, 0.7631], ["Si", 0.2097, 0.1348, 0.9384], ["O", 0.0334, 0.4846, 0.9526], ["O", 0.9679, 0.8245, 0.7344], ["O", 0.428, 0.4895, 0.5776], ["Si", 0.0299, 0.8219, 0.6927], ["Si", 0.5687, 0.4517, 0.9136], ["O", 0.1576, 0.4006, 0.615], ["Si", 0.4728, 0.8062, 0.5826], ["O", 0.4922, 0.4132, 0.7733], ["O", 0.4998, 0.0627, 0.9614], ["Si", 0.0831, 0.4714, 0.7979], ["N", 0.7477, 0.7161, 0.9073], ["O", 0.7229, 0.9958, 0.5431], ["Si", 0.2779, 0.6092, 0.6438], ["Si", 0.1122, 0.8101, 0.5375], ["O", 0.7746, 0.2453, 0.9132], ["Si", 0.3434, 0.9906, 0.6661], ["O", 0.5576, 0.5451, 0.7183], ["Si", 0.9026, 0.2454, 0.9066], ["O", 0.6496, 0.3961, 0.943], ["O", 0.4172, 0.867, 0.8168], ["Si", 0.0839, 0.6033, 0.9503], ["N", 0.0807, 0.0873, 0.6851], ["Si", 0.8557, 0.8515, 0.6326], ["Si", 0.6705, 0.5868, 0.6041], ["O", 0.2876, 0.0907, 0.6879], ["O", 0.5672, 0.8729, 0.5622], ["Si", 0.1255, 0.3059, 0.6437], ["O", 0.1699, 0.414, 0.826], ["O", 0.9661, 0.1836, 0.94], ["Si", 0.6235, 0.0879, 0.9502], ["Si", 0.5345, 0.9011, 0.83], ["O", 0.6122, 0.0516, 0.6046], ["N", 0.9573, 0.9042, 0.6617], ["O", 0.8965, 0.9436, 0.7965], ["Si", 0.2162, 0.0874, 0.852], ["O", 0.1341, 0.4546, 0.7544], ["Si", 0.3177, 0.938, 0.8027], ["Si", 0.6401, 0.676, 0.9389], ["Si", 0.4238, 0.1248, 0.8171], ["N", 0.1477, 0.1114, 0.8945], ["N", 0.3257, 0.919, 0.4832], ["O", 0.9244, 0.556, 0.6936], ["Si", 0.4226, 0.573, 0.5425], ["O", 0.875, 0.6303, 0.5602], ["O", 0.1839, 0.1993, 0.6285], ["O", 0.4601, 0.0125, 0.6511], ["O", 0.6714, 0.6462, 0.9826], ["O", 0.6335, 0.3522, 0.696], ["N", 0.8622, 0.863, 0.5821], ["O", 0.4404, 0.1616, 0.5966], ["O", 0.2451, 0.3835, 0.8953], ["N", 0.9432, 0.2207, 0.7121], ["Si", 0.6116, 0.1352, 0.8597], ["N", 0.5424, 0.7682, 0.9431], ["O", 0.4422, 0.369, 0.7016], ["O", 0.5247, 0.0666, 0.5355], ["O", 0.0499, 0.7039, 0.6768], ["Si", 0.1101, 0.5101, 0.5979], ["Si", 0.6073, 0.9964, 0.5612], ["O", 0.2493, 0.9671, 0.8408], ["Si", 0.409, 0.979, 0.9496], ["O", 0.9987, 0.2882, 0.6385], ["O", 0.1828, 0.6098, 0.9206], ["O", 0.3898, 0.8957, 0.985], ["Si", 0.4686, 0.4807, 0.6214], ["Si", 0.4676, 0.8019, 0.9031], ["Si", 0.9541, 0.0292, 0.6799], ["O", 0.6193, 0.0988, 0.9025], ["Si", 0.962, 0.6279, 0.6562], ["Si", 0.9175, 0.7385, 0.5811], ["Si", 0.252, 0.8453, 0.7255], ["O", 0.887, 0.8476, 0.9819], ["Si", 0.8322, 0.2122, 0.8257], ["O", 0.8613, 0.5432, 0.775], ["O", 0.8482, 0.279, 0.504], ["O", 0.7448, 0.1963, 0.7287], ["N", 0.8858, 0.0197, 0.7246], ["Si", 0.3224, 0.3577, 0.9326], ["Si", 0.749, 0.3111, 0.7067], ["O", 0.6865, 0.7084, 0.6137], ["O", 0.5771, 0.5754, 0.9177], ["O", 0.1459, 0.8685, 0.7014], ["N", 0.3524, 0.8771, 0.6926], ["Si", 0.0755, 0.2014, 0.7136], ["O", 0.2615, 0.726, 0.7428], ["O", 0.5711, 0.5513, 0.6301], ["Si", 0.8826, 0.5235, 0.5877], ["O", 0.808, 0.8852, 0.8641], ["N", 0.5008, 0.4904, 0.5096], ["O", 0.4539, 0.2206, 0.7886], ["O", 0.2917, 0.0353, 0.9482], ["Si", 0.4825, 0.3452, 0.867], ["Si", 0.036, 0.682, 0.8455], ["O", 0.9135, 0.9995, 0.5178], ["O", 0.45, 0.6929, 0.558], ["O", 0.2975, 0.3344, 0.761], ["N", 0.2485, 0.9942, 0.6285], ["N", 0.4279, 0.2569, 0.5247], ["O", 0.9452, 0.6368, 0.8751], ["O", 0.3552, 0.3878, 0.4674], ["O", 0.0583, 0.5898, 0.8122], ["Si", 0.7151, 0.794, 0.868], ["Si", 0.8457, 0.3994, 0.5172], ["N", 0.9242, 0.1872, 0.862], ["N", 0.1837, 0.9177, 0.5494], ["O", 0.141, 0.1315, 0.9786], ["N", 0.8922, 0.72, 0.6308], ["O", 0.8009, 0.2978, 0.6632], ["O", 0.2297, 0.5956, 0.687], ["O", 0.3701, 0.8784, 0.5827], ["O", 0.9824, 0.7904, 0.8304], ["Si", 0.6392, 0.787, 0.6462], ["O", 0.9817, 0.3947, 0.7971], ["Si", 0.1826, 0.585, 0.5187], ["O", 0.3602, 0.5326, 0.7419], ["O", 0.5189, 0.2259, 0.8558], ["Si", 0.9142, 0.438, 0.9417], ["O", 0.8024, 0.8192, 0.5111], ["O", 0.2461, 0.9066, 0.7665], ["Si", 0.2547, 0.666, 0.885], ["Si", 0.2764, 0.9655, 0.5808], ["O", 0.7728, 0.8351, 0.7526], ["Si", 0.9182, 0.8976, 0.8399], ["N", 0.814, 0.3989, 0.7354], ["O", 0.7459, 0.6068, 0.7139], ["Si", 0.4667, 0.4671, 0.7313], ["Si", 0.1814, 0.3409, 0.7405], ["O", 0.5859, 0.4192, 0.8664], ["Si", 0.4311, 0.3687, 0.5034], ["Si", 0.1905, 0.0938, 0.655], ["O", 0.2918, 0.2335, 0.9386], ["Si", 0.8274, 0.921, 0.5372], ["O", 0.308, 0.5576, 0.5231], ["O", 0.1951, 0.5979, 0.6097], ["Si", 0.6291, 0.6495, 0.7212], ["O", 0.8901, 0.1075, 0.6498], ["O", 0.1139, 0.5184, 0.5506], ["N", 0.6496, 0.2052, 0.974], ["O", 0.193, 0.7142, 0.5229], ["O", 0.8015, 0.3349, 0.8142], ["N", 0.6416, 0.613, 0.4791], ["N", 0.5791, 0.8318, 0.8684], ["O", 0.9087, 0.4774, 0.4892], ["O", 0.7042, 0.9963, 0.9573], ["O", 0.7165, 0.1576, 0.8359], ["Si", 0.8718, 0.6512, 0.9148], ["Si", 0.4238, 0.1433, 0.5494], ["Si", 0.2626, 0.4418, 0.8553], ["O", 0.7289, 0.7418, 0.8238], ["O", 0.1516, 0.7151, 0.8611], ["O", 0.0494, 0.8385, 0.4985], ["O", 0.4332, 0.9291, 0.9079], ["O", 0.1237, 0.2311, 0.7564], ["Si", 0.7328, 0.3, 0.9539], ["N", 0.8409, 0.3599, 0.9745], ["O", 0.3092, 0.4285, 0.9695], ["Si", 0.6385, 0.5283, 0.5162], ["O", 0.9816, 0.6888, 0.9439], ["O", 0.4192, 0.6847, 0.6981], ["Si", 0.5301, 0.3137, 0.6729], ["Si", 0.2421, 0.9952, 0.5118], ["O", 0.7352, 0.8738, 0.6493], ["N", 0.4479, 0.3771, 0.9127], ["Si", 0.8385, 0.5314, 0.7275], ["O", 0.9878, 0.9821, 0.8642], ["N", 0.3118, 0.0656, 0.5472], ["O", 0.0421, 0.752, 0.5706], ["O", 0.9405, 0.3668, 0.9031], ["O", 0.504, 0.3626, 0.6307], ["Si", 0.3156, 0.6324, 0.7191], ["O", 0.7744, 0.5183, 0.6135], ["Si", 0.8592, 0.1453, 0.7402], ["O", 0.3794, 0.373, 0.8348], ["N", 0.9907, 0.5394, 0.6181], ["Si", 0.8806, 0.9053, 0.7521], ["O", 0.3278, 0.1533, 0.8473], ["O", 0.3702, 0.5211, 0.6461], ["O", 0.1477, 0.0539, 0.488], ["Si", 0.5169, 0.108, 0.6283], ["O", 0.2916, 0.562, 0.8571], ["Si", 0.0312, 0.1023, 0.8633], ["O", 0.3206, 0.727, 0.6362], ["O", 0.5287, 0.0476, 0.8352], ["O", 0.1121, 0.1156, 0.8257], ["N", 0.149, 0.3079, 0.693], ["O", 0.89, 0.4187, 0.5617], ["Si", 0.9076, 0.2305, 0.6628], ["Si", 0.861, 0.4127, 0.7831], ["N", 0.5092, 0.8001, 0.632], ["Si", 0.6869, 0.7926, 0.7835], ["N", 0.3601, 0.7347, 0.8937], ["O", 0.1348, 0.5634, 0.4766], ["Si", 0.4099, 0.7771, 0.6652], ["O", 0.6185, 0.7411, 0.6893], ["O", 0.8768, 0.1584, 0.7864], ["O", 0.1252, 0.636, 0.9929], ["O", 0.639, 0.5801, 0.559], ["O", 0.7192, 0.4312, 0.517], ["Si", 0.4009, 0.3343, 0.7867], ["O", 0.376, 0.043, 0.7866], ["O", 0.6152, 0.8963, 0.794], ["N", 0.8337, 0.5403, 0.9356], ["O", 0.5431, 0.19, 0.6636]]}, "definitions": "The barrier for holes is the channel's valence edge less the insulator's, and that for electrons is the insulator's conduction edge less the channel's. By our own rule, the glass's valence edge passes over one filled level for every 20 anions, which in oxides usually puts it 0.2 to 0.7 eV under the highest, and with nitrogen can put it further. Its conduction edge passes over up to as many empty levels that are spread over fewer than ten atoms.", "notes_on_the_results": {"caveats": ["The channel has next to no gap in this calculation, and any that the real one has would lower the barrier for electrons."]}, "run_times": ["r²SCAN and HSE06 on the channel's crystal in our DFT code (8 atoms): 296 s on 16 vCPUs (Intel Xeon).", "melt, quench and vibrations of the glass with PET-MAD, 6 runs (121 atoms): 1,526 to 1,768 s each on 4 vCPUs (Intel Xeon).", "r²SCAN relaxation of the glass in our DFT code, 6 runs (121 atoms): 119 to 493 s each on 16 vCPUs (AMD EPYC, Intel Xeon).", "levels of the glass in our DFT code, once with HSE06 and twice with dielectric-dependent PBE0, 6 runs (121 atoms): 172 to 542 s each on 16 vCPUs (AMD EPYC, Intel Xeon).", "melt and quench of the insulator on the channel with PET-MAD, 10 runs (293 atoms): 607 to 1,391 s each on 16 vCPUs (AMD EPYC, Intel Xeon).", "r²SCAN relaxation of the stack in our DFT code, 10 runs (293 atoms): 270 to 1,238 s each on 16 vCPUs (AMD EPYC, Intel Xeon)."]}